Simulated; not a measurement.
{"formula": "C12H8CdN4O2", "space_group": "P2_1/c", "property": "orbital make-up of the electronic states", "method": {"name": "r²SCAN+rVV10, with Löwdin's projections of the states", "program": "our DFT code", "known_error": "In our tests on 61 crystals, our DFT code and VASP agreed within 0.05 eV on a centre and 1 point on a share nine times in ten, but another choice of orbitals often changes a share by 10 to 60% of itself, and typically moves a centre by 0.1 eV, or by 0.3 for an early metal's d and 0.7 for a metal's p."}, "notes": ["Our DFT code projects the states on free atoms' orbitals, made orthogonal by Löwdin's method, and our own script averages over energy, so counts and shares are approximate.", "A shell's centre is the mean energy of the middle 80% of its filled states, over all its element's atoms, and its marks are the means around their 10% and 90% points. Its count includes its share of the bonds, so a formally empty shell has one too.", "In our tests against measurement (in arXiv:1505.05245 and arXiv:2007.11150), r²SCAN put the d states of Zn and Cd 1.6 to 3.2 eV too high.", "Energies are from the valence-band top, and states are counted down to −12 eV, or −17 for Cd 4d. A shell may have gaps between its marks, so its centre is a mean and needn't be a level. Weight in a distant band can pull a mark far out, and the centre too.", "The shares of the highest filled and the lowest empty state are means over any states that are degenerate with them. Those within 0.3 eV can differ, since a flatter band nearby can outweigh that state.", "The rest of the states lies in shells that aren't named, such as most elements' outer s, or in no orbital, as between the atoms. Most metals' empty p shells aren't projected on, so their neighbours' counts and shares take in part of that weight.", "The remaining notes are on the crystal's structure and ground state.", "The gap in r²SCAN+rVV10 is typically 20 to 30% too narrow, by our tests."], "caution": "Some of these results are doubtful; see the notes after them.", "values": {"filled_shells": {"Cd 4d": {"electrons_per_atom": 10.0, "centre_eV": -7.05, "lower_mark_eV": -8.1, "upper_mark_eV": -5.5}, "C 2p": {"electrons_per_atom": 2.6, "centre_eV": -5.72, "lower_mark_eV": -9.9, "upper_mark_eV": -2.2}, "O 2p": {"electrons_per_atom": 4.8, "centre_eV": -3.79, "lower_mark_eV": -7.6, "upper_mark_eV": -1.0}, "N 2p": {"electrons_per_atom": 3.5, "centre_eV": -4.62, "lower_mark_eV": -9.3, "upper_mark_eV": -0.9}, "H 1s": {"electrons_per_atom": 0.7, "centre_eV": -6.75, "lower_mark_eV": -10.7, "upper_mark_eV": -4.0}}, "shares_within_0.3_eV_of_the_valence_band_top_percent": {"N 2p": 48, "O 2p": 29, "C 2p": 19, "Cd 4d": 1, "the rest": 3}, "shares_within_0.3_eV_of_the_conduction_band_bottom_percent": {"C 2p": 63, "N 2p": 24, "O 2p": 8, "the rest": 5}, "shares_of_the_highest_filled_state_percent": {"N 2p": 49, "O 2p": 28, "C 2p": 19, "Cd 4d": 1, "the rest": 3}, "shares_of_the_lowest_empty_state_percent": {"C 2p": 61, "N 2p": 25, "O 2p": 8, "the rest": 5}}, "structure": {"cell": {"a": 5.26, "b": 10.531, "c": 10.496, "beta": 87.57}, "sites": [["Cd", "2a", 0, 0, 0], ["C", "4e", 0.0895, 0.2356, 0.1833], ["C", "4e", 0.2263, 0.1809, 0.7556], ["C", "4e", 0.2573, 0.0631, 0.2837], ["C", "4e", 0.3877, 0.2291, 0.8457], ["C", "4e", 0.4055, 0.1394, 0.3582], ["C", "4e", 0.4568, 0.644, 0.576], ["O", "4e", 0.2296, 0.6767, 0.556], ["N", "4e", 0.1023, 0.1094, 0.197], ["N", "4e", 0.4266, 0.0387, 0.9635], ["H", "4e", 0.0342, 0.7313, 0.89], ["H", "4e", 0.2094, 0.0793, 0.742], ["H", "4e", 0.2636, 0.5396, 0.7923], ["H", "4e", 0.4662, 0.5986, 0.0749]], "relaxed_in": "r²SCAN+rVV10", "starting_structure": "a measured one from the Crystallography Open Database"}, "ground_state": {"method": "r²SCAN+rVV10", "program": "our DFT code", "energy_above_hull_meV_per_atom": 232, "magnetic_order": "none"}, "notes_on_the_results": {"notes": ["What a shell has below the lowest energy that is counted, as in the 2s bands of N, O and F, is left out, so its count can be short. That limit may run through a band here, so the marks and centres of H 1s may depend on it.", "The remaining notes are on the crystal's structure and ground state.", "Its volume ends 5% smaller than in the measured structure from which it began."]}, "run_times": {"this_property": ["Our DFT code, r²SCAN+rVV10 single point with density of states (54 atoms, 45 k-points, 396-point k-mesh for the density of states): 1.9 min on 16 vCPUs (AMD EPYC)."]}}